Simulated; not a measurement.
{"reaction": "[NbO(OH)₄(H₂O)]⁻ + C₆H₆O₂ ⇌ [NbO(C₆H₄O₂)(OH)₂(H₂O)]⁻ + 2 H₂O", "what": "Exchange of hydroxide, oxide or water for C₆H₆O₂, to give Nb(V) with 1 × catecholate, at a net charge of −1", "ligand": {"name": "catecholate", "as_a_neutral_molecule": "C₆H₆O₂", "SMILES_without_its_movable_protons,_and_with_its_donors_numbered": "[O-:1]c1ccccc1[O-:2]"}, "about": "An equilibrium in water at 25 °C and infinite dilution, of the sort that decides what wet etches, cleans and polishes dissolve and keep in solution. A complex here has one central atom, and is given in its lowest form found, with whatever number of bound waters that has. Ions and ligands are crossed to fill series, so many of these species would really precipitate, polymerise or react further, or form too slowly to be seen, and none of that is considered.", "series": ["Exchange of hydroxide, oxide or water for C₆H₆O₂, to give M(V) with 1 × catecholate, at a net charge of −1", "Exchange of hydroxide, oxide or water for L, with a charge of 0, to give Nb(V) with 1 × L, at a net charge of −1", "Exchange of hydroxide, oxide or water for C₆H₆O₂, to give Nb(V) with n × catecholate, at a net charge of −1", "Exchange of hydroxide, oxide or water for C₆H₆O₂, to give Nb(V) with 1 × catecholate, at a net charge of q"], "method": {"solvent": "There are two models of the water, both inside a continuum. The fuller one gives each solute 12 explicit outer waters, beyond any that are bound to its centre. The other has no outer waters. The continuum has no hydrogen bonds, and hydrates small or highly charged ions too weakly, so without outer waters a reaction that neutralises charge is often too favourable by many powers of ten.", "structures": "The learned potential OrbMol-v2, with a cheap continuum and corrections from DFT, searched the number of bound waters, the donors, the protons' places, the shape and the conformation. The lowest forms were then relaxed in B3LYP-D4 by PySCF, in C-PCM water with SMD's radii, with def2-SVP on H to F, def2-TZVP on heavier atoms (less the main groups' f functions), and diffuse functions on N, chalcogens and halogens. They were ranked by their free energy in ωB97M-V, the main method, less 8 kJ/mol for each bound water, which is our estimate of its gain from outer waters. The lowest was given outer waters, as were any close second and any likely form with one or two more bound waters, which may last only among outer ones. The lowest of those was then taken, by that method and the potential's vibrations, or by DFT's own where those were in doubt. It's used in every method. The model with no outer waters uses the form from which that cluster was begun, which needn't be its own lowest. Except under its clusters, a species is described below as it is with no outer waters.", "outer_waters": "The learned potential searched about 250 arrangements of the outer waters on that form, and B3LYP-D4 relaxed the whole of the likeliest cluster in which the solute keeps its protons and ligands. Its vibrations are from one-sided differences of DFT's forces, less the potential's estimate of their anharmonic error. A solute X has the chemical potential of X(H₂O)₁₂, less that of (H₂O)₁₂ at a twelfth of the liquid's concentration. One minimum so stands for the liquid's many arrangements. Bound waters may come off as it relaxes, which leaves more than 12 outer ones, and those further ones are subtracted at water's own chemical potential. The solute's conformation isn't searched again among the waters, so it may keep an inner hydrogen bond that they would really open. A free ligand, or an ion with only water's ligands, usually has the mean of two or three independent searches. Any CCSD(T) value with outer waters is ωB97M-V's, plus what CCSD(T) changes in the reaction without them, in which each proton is for this counted as H₃O⁺ less H₂O. There is none if a species has another form among the waters.", "free_energies": "All methods share the terms for nuclear motion: a rigid rotor with B3LYP-D4's unscaled harmonic vibrations, from differences of its forces, with Grimme's free-rotor entropy for modes under about 100 cm⁻¹. Small imaginary wavenumbers, which waters' nearly free turns often give, count as real. The terms include the spin's multiplicity and the symmetry number, which for a complex and its clusters is that of its donors on the nearest ideal polyhedron, halved if it's chiral and its ligand isn't. A linear complex has the whole molecule's, if that is larger. Other forms, conformers and orbital degeneracy aren't counted. Solutes are at 1 mol/L, and water is the pure liquid.", "stand_ins": "So it searched again, with a closed-shell element standing in for the centre, for the forms and outer waters of [NbO(OH)₄(H₂O)]⁻, and for the forms and outer waters of [NbO(C₆H₄O₂)(OH)₂(H₂O)]⁻. DFT relaxed both results with the real element, and the second was taken if it was clearly lower or a new form.", "energies": "Final energies are single points by PySCF, in the def2-TZVPD basis with density fitting, in SMD's continuum of water at 25 °C, with SMD18's radii for Br and I and at least 2 Å for each metal. Elements past Kr have def2's scalar-relativistic core potentials, and there is no other relativity, no spin–orbit coupling and no counterpoise correction. The second continuum is C-PCM, with 1.2 times the van der Waals radii (1.32 Å for H, and at least 2.4 Å for metals) and no surface tensions. The values in a vacuum are on the same structures. There most ions with two or more negative charges don't bind their last electrons, which only the basis holds in. CCSD(T) is a composite estimate of its basis limit in a vacuum, with ωB97M-V's solvation energy added: Hartree–Fock in quadruple zeta, MP2's correlation extrapolated from triple and quadruple zeta (both by PySCF), and Psi4's DLPNO-CCSD(T) less its local MP2 in triple zeta, with its normal cut-offs, but for a tight one on pairs and looser ones on triples. The bases are jun-cc-pV(n+d)Z for H, B to F and Al to Cl, cc-pwCVnZ for the d block, and aug-cc-pwCVnZ less its highest diffuse shell for the heavier p block, with core potentials from Cu on. The d block's outer cores and the heavier p block's d shells are correlated, and other cores are frozen. On 14 small reactions of ours, the local approximation was 0.014 eV (0.6% of their mean size) from canonical CCSD(T) on average, and at most 0.04 eV (3%), and bound every complex a little too weakly. The local approximation can err more for a metal's oxo ions than for other species. On seven such reactions it was within 0.04 eV of canonical CCSD(T) for four, and off by 1.0, 2.2 and 2.3 powers of ten for the rest, the last being for HMnO₄'s pKa with no outer waters, which it puts at −2.0 against the canonical −4.3 (about 50% off).", "water": "With outer waters, a water molecule's chemical potential is the step from (H₂O)₁₂ to (H₂O)₁₃, by the means of about 16 searches of each. Without them, it's that of one molecule in the continuum, at 55.34 mol/L.", "properties": "Charges, spins and Wiberg's bond orders are of ωB97M-V's orbitals in SMD, in intrinsic atomic orbitals that are built on the free atoms' Hartree–Fock orbitals. The frontier levels are that calculation's too, where the lowest empty one is often a diffuse state, and the dipole is about the centre of mass.", "tests": "Of 464 species that were searched again with twice the starts, 13 came out over 14 kJ/mol lower with outer waters, which is 2.5 powers of ten in a constant, and 13 as much higher. The largest fall was 25 kJ/mol. Of 925 searches of outer waters on ions that had several, 1 ended over 25 kJ/mol above their middle one, or the lower of two. Such a stray is left out, but wouldn't be noticed in a complex with a ligand, which nearly always has only one. In 189 reactions with no outer waters, ωB97M-V/def2-QZVPPD was 2.9 kJ/mol from the main method on average (4.2% of their free energies' mean size). In 189 reactions with no outer waters, ωB97M-V by Psi4 was 0.9 kJ/mol from the main method on average (1.3% of their free energies' mean size).", "runs": "The runs below include those on rival forms, whose warnings needn't apply to the forms that are used."}, "results": [{"model": "with 12 outer waters", "equation": "[NbO(OH)₄(H₂O)]⁻ + C₆H₆O₂ ⇌ [NbO(C₆H₄O₂)(OH)₂(H₂O)]⁻ + 2 H₂O", "known_error": "We found too few measured constants of this sort to check it. As a rough guide, this is the check of our binding constants. Against 553 binding constants that were measured, or follow from measured constants, ωB97M-V's values with 12 outer waters were 2.5 powers of ten off on average (50% of their mean size), with a mean error of +1.8.", "scatter": "Independent searches of one solute's outer waters scatter by about 6 kJ/mol, which here is a standard deviation of about 1.4 in the value.", "log₁₀ K of exchange": {"ωB97M-V": 7.6, "r²SCAN-D4": 8.2}}, {"model": "with no outer waters", "equation": "[NbO(OH)₄(H₂O)]⁻ + C₆H₆O₂ ⇌ [NbO(C₆H₄O₂)(OH)₂(H₂O)]⁻ + 2 H₂O", "known_error": "We found too few measured constants of this sort to check it. As a rough guide, this is the check of our binding constants. Against 553 binding constants that were measured, or follow from measured constants, ωB97M-V's values with no outer waters were 9.3 powers of ten off on average (185% of their mean size), with a mean error of +9.3.", "log₁₀ K of exchange": {"PBE0-D3(BJ)": 10.4, "r²SCAN-D4": 10.4, "LC-ωPBE-D3(BJ)": 10.1}, "in_another_continuum": {"ωB97M-V in C-PCM": 10.1}}], "free_energy's_parts_kJ_per_mol": {"ωB97M-V energy in a vacuum": -67.0, "ωB97M-V SMD solvation": 17.4, "B3LYP-D4 nuclear motion, with spin and symmetry": -5.0, "total with no outer waters": -54.5, "ωB97M-V change to the model with outer waters": 11.1, "total with 12 outer waters": -43.4}, "species": [{"species": "[NbO(OH)₄(H₂O)]⁻", "spin": "singlet", "coordination_number": 6, "shape": "distorted octahedral", "opposite_each_other": ["H₂O and O", "OH and OH", "OH and OH"], "bonds_to_the_centre": [{"donor": "O", "B3LYP-D4_lengths_Å": [1.757], "ωB97M-V_bond_orders": [1.69]}, {"donor": "OH", "B3LYP-D4_lengths_Å": [1.982, 1.998, 2.034, 2.035], "ωB97M-V_bond_orders": [0.77, 0.72, 0.63, 0.62]}, {"donor": "H₂O", "B3LYP-D4_lengths_Å": [2.583], "ωB97M-V_bond_orders": [0.13]}], "ωB97M-V_charges_e": {"Nb": 1.81, "OH, on average": -0.53, "O": -0.79, "H₂O": 0.08}, "most_positive_proton": {"on": "O", "ωB97M-V_charge_e": 0.42, "B3LYP-D4_bond_length_Å": 0.97}, "ωB97M-V_levels_eV": {"highest filled": -10.096, "lowest empty": 0.737}, "ωB97M-V_dipole_D": 12.19, "ωB97M-V_SMD_solvation_energy_kJ_per_mol": -361.4, "CCSD_T1_diagnostic": 0.0208, "B3LYP-D4_zero_point_energy_kJ_per_mol": 200.4, "symmetry_number": 4, "searched": {"relaxations by the learned potential": 528, "constitutions ranked by DFT": 22, "forms that DFT began to relax": 15}, "other_forms": [{"form": "[NbO(OH)₄]⁻", "spin": "singlet", "shape": "square pyramidal", "donors": {"OH": 4, "O": 1}, "free_energy_above_it_with_no_outer_waters_kJ_per_mol": {"ωB97M-V": -2.8, "PBE0-D3(BJ)": -9.1, "r²SCAN-D4": -3.4, "LC-ωPBE-D3(BJ)": -6.7}}, {"form": "[NbO₂(OH)₂]⁻", "spin": "singlet", "shape": "tetrahedral", "donors": {"OH": 2, "O": 2}, "free_energy_above_it_with_no_outer_waters_kJ_per_mol": {"ωB97M-V": 4.4, "PBE0-D3(BJ)": -7.9, "r²SCAN-D4": 5.9, "LC-ωPBE-D3(BJ)": -1.4}}], "forms_compared_with_outer_waters": {"about": "Each is from its own search, and as DFT left it. Their free energies are by ωB97M-V and the learned potential's vibrations, and are unsure by about 10 kJ/mol. ", "forms": [{"form": "[NbO(OH)₄(H₂O)]⁻", "spin": "singlet", "shape": "octahedral", "donors": {"OH": 4, "O": 1, "H₂O": 1}, "free_energy_kJ_per_mol": 0}, {"form": "[NbO(OH)₄]⁻", "spin": "singlet", "shape": "square pyramidal", "donors": {"OH": 4, "O": 1}, "free_energy_kJ_per_mol": 17}]}, "its_clusters_with_outer_waters": [{"hydrogen_bonds_given_to_the_outer_waters": 5, "hydrogen_bonds_taken_from_them": 8, "ωB97M-V_charge_on_them_e": -0.3, "B3LYP-D4_bonds_to_the_centre_Å": {"O": [1.755], "OH": [1.977, 2.021, 2.044, 2.047], "H₂O": [2.464]}, "ωB97M-V_chemical_potential_less_that_with_no_outer_waters_kJ_per_mol": -13.6}, {"hydrogen_bonds_given_to_the_outer_waters": 6, "hydrogen_bonds_taken_from_them": 8, "ωB97M-V_charge_on_them_e": -0.29, "B3LYP-D4_bonds_to_the_centre_Å": {"O": [1.791], "OH": [1.939, 2.004, 2.015, 2.067], "H₂O": [2.42]}, "ωB97M-V_chemical_potential_less_that_with_no_outer_waters_kJ_per_mol": -12.9}]}, {"species": "C₆H₆O₂", "spin": "singlet", "the_ligands'_movable_protons_are_on": {"phenolic O": 2}, "most_positive_proton": {"on": "O", "ωB97M-V_charge_e": 0.426, "B3LYP-D4_bond_length_Å": 0.97}, "ωB97M-V_most_negative_donor's_charge_e": -0.57, "ωB97M-V_levels_eV": {"highest filled": -8.312, "lowest empty": 1.026}, "ωB97M-V_dipole_D": 3.54, "ωB97M-V_SMD_solvation_energy_kJ_per_mol": -33.1, "CCSD_T1_diagnostic": 0.0114, "B3LYP-D4_zero_point_energy_kJ_per_mol": 284.4, "symmetry_number": 1, "searched": {"relaxations by the learned potential": 132, "constitutions ranked by DFT": 1, "forms that DFT began to relax": 2}, "its_clusters_with_outer_waters": [{"hydrogen_bonds_given_to_the_outer_waters": 2, "hydrogen_bonds_taken_from_them": 3, "ωB97M-V_charge_on_them_e": 0.05, "ωB97M-V_chemical_potential_less_that_with_no_outer_waters_kJ_per_mol": 5.6}, {"hydrogen_bonds_given_to_the_outer_waters": 2, "hydrogen_bonds_taken_from_them": 3, "ωB97M-V_charge_on_them_e": 0.03, "ωB97M-V_chemical_potential_less_that_with_no_outer_waters_kJ_per_mol": 10.7}, {"hydrogen_bonds_given_to_the_outer_waters": 2, "hydrogen_bonds_taken_from_them": 3, "ωB97M-V_charge_on_them_e": 0.04, "ωB97M-V_chemical_potential_less_that_with_no_outer_waters_kJ_per_mol": 4.7}]}, {"species": "[NbO(C₆H₄O₂)(OH)₂(H₂O)]⁻", "spin": "singlet", "coordination_number": 6, "shape": "distorted octahedral", "opposite_each_other": ["H₂O and O", "OH and phenolic O of C₆H₄O₂", "OH and phenolic O of C₆H₄O₂"], "bonds_to_the_centre": [{"donor": "phenolic O of C₆H₄O₂", "B3LYP-D4_lengths_Å": [2.071, 2.071], "ωB97M-V_bond_orders": [0.56, 0.56]}, {"donor": "O", "B3LYP-D4_lengths_Å": [1.753], "ωB97M-V_bond_orders": [1.73]}, {"donor": "OH", "B3LYP-D4_lengths_Å": [1.97, 1.974], "ωB97M-V_bond_orders": [0.79, 0.78]}, {"donor": "H₂O", "B3LYP-D4_lengths_Å": [2.535], "ωB97M-V_bond_orders": [0.14]}], "ωB97M-V_charges_e": {"Nb": 1.78, "C₆H₄O₂": -1.2, "OH, on average": -0.46, "O": -0.76, "H₂O": 0.1}, "most_positive_proton": {"on": "O", "ωB97M-V_charge_e": 0.424, "B3LYP-D4_bond_length_Å": 0.97}, "ωB97M-V_levels_eV": {"highest filled": -7.621, "lowest empty": 0.775}, "ωB97M-V_dipole_D": 12.26, "ωB97M-V_SMD_solvation_energy_kJ_per_mol": -315.5, "CCSD_T1_diagnostic": 0.0189, "B3LYP-D4_zero_point_energy_kJ_per_mol": 365.5, "symmetry_number": 1, "searched": {"relaxations by the learned potential": 352, "constitutions ranked by DFT": 41, "forms that DFT began to relax": 18}, "other_forms": [{"form": "[NbO(C₆H₄O₂)(OH)₂]⁻", "spin": "singlet", "shape": "square pyramidal", "donors": {"phenolic O of C₆H₄O₂": 2, "OH": 2, "O": 1}, "free_energy_above_it_with_no_outer_waters_kJ_per_mol": {"ωB97M-V": 1.6, "PBE0-D3(BJ)": -4.7, "r²SCAN-D4": 2.2, "LC-ωPBE-D3(BJ)": -2.7}}], "B3LYP-D4_harmonic_wavenumbers_cm⁻¹": "49 78 88 125 135 164 179 192 214 219 220 235 260 309 325 331 340 350 437 464 513 531 563 568 579 605 626 639 658 756 762 827 869 877 887 944 986 1034 1105 1143 1222 1283 1285 1378 1477 1512 1577 1627 1628 3170 3178 3185 3193 3761 3804 3806 3839", "B3LYP-D4_atoms_Å": "Nb 0.000 0.000 0.000; O -0.810 -1.742 -0.774; C -0.001 -2.562 -1.471; C -0.373 -3.790 -2.020; C 0.583 -4.543 -2.726; C 1.889 -4.070 -2.877; C 2.269 -2.833 -2.326; C 1.324 -2.081 -1.625; O 1.550 -0.886 -1.050; H -1.397 -4.151 -1.895; H 0.296 -5.506 -3.157; H 2.626 -4.662 -3.426; H 3.288 -2.453 -2.437; O -1.517 0.032 1.262; O -0.552 1.235 -1.115; O 1.363 1.025 0.987; O 0.812 -1.723 1.673; H -1.613 -0.680 1.912; H 2.013 0.569 1.541; H 0.673 -1.490 2.605; H 0.369 -2.578 1.561", "its_clusters_with_outer_waters": [{"hydrogen_bonds_given_to_the_outer_waters": 4, "hydrogen_bonds_taken_from_them": 8, "ωB97M-V_charge_on_them_e": -0.27, "B3LYP-D4_bonds_to_the_centre_Å": {"phenolic O of C₆H₄O₂": [2.069, 2.073], "O": [1.766], "OH": [1.97, 1.972], "H₂O": [2.439]}, "ωB97M-V_chemical_potential_less_that_with_no_outer_waters_kJ_per_mol": -13.3}], "the_first_cluster's_B3LYP-D4_atoms_Å": "Nb 0.000 0.000 0.000; O -0.991 -1.581 -0.903; C -0.298 -2.355 -1.766; C -0.790 -3.496 -2.399; C 0.049 -4.202 -3.278; C 1.357 -3.768 -3.516; C 1.855 -2.619 -2.879; C 1.025 -1.916 -2.006; O 1.368 -0.800 -1.330; H -1.814 -3.825 -2.207; H -0.328 -5.098 -3.777; H 2.002 -4.325 -4.200; H 2.876 -2.272 -3.055; O -1.363 -0.025 1.424; O -0.617 1.381 -0.912; O 1.498 0.900 0.909; O 0.836 -1.911 1.265; H -1.442 -0.811 2.009; H 2.164 0.371 1.412; H 1.650 -1.704 1.774; H 0.170 -2.275 1.884; O 3.203 -0.842 2.157; H 3.593 -0.672 3.027; H 3.961 -0.936 1.519; O 5.129 -0.965 0.275; H 5.319 -1.863 -0.036; H 4.692 -0.510 -0.496; O -3.322 1.988 -1.293; H -2.369 1.753 -1.240; H -3.419 2.695 -0.614; O -4.040 0.046 0.651; H -3.971 0.638 -0.130; H -3.124 0.077 1.008; O -3.423 3.845 0.782; H -2.847 3.364 1.434; H -4.292 3.898 1.208; O 0.859 3.228 2.234; H 1.122 2.401 1.761; H 1.013 3.937 1.592; O -1.809 2.491 2.503; H -1.716 1.573 2.159; H -0.894 2.850 2.439; O 3.830 0.289 -1.748; H 3.657 1.211 -1.446; H 2.944 -0.140 -1.655; O -3.183 -2.647 0.331; H -2.395 -2.343 -0.184; H -3.696 -1.815 0.423; O 0.756 3.287 -2.298; H 0.330 4.142 -2.138; H 0.193 2.628 -1.821; O 2.946 2.704 -0.660; H 2.457 2.115 -0.043; H 2.244 3.013 -1.276; O -1.551 -2.560 2.536; H -1.935 -2.845 3.378; H -2.235 -2.728 1.838"}], "run_times": ["a search by a learned potential (OrbMol-v2, with a cheap continuum), with single points by B3LYP-D4 in C-PCM water in PySCF, 3 runs (3 to 14 atoms): 18 to 140 s each on 8 vCPUs (AMD EPYC).", "relaxation of the likeliest forms by B3LYP-D4 in C-PCM water, in PySCF, 4 runs (13 to 24 atoms): 279 to 906 s each on 8 vCPUs (AMD EPYC, Intel Xeon).", "a search by a learned potential (OrbMol-v2, with a cheap continuum), with single points and forces by B3LYP-D4 in C-PCM water in PySCF, 2 runs (16 to 27 atoms): 188 to 1,521 s each on 8 vCPUs (AMD EPYC, Intel Xeon).", "a search by a learned potential (OrbMol-v2, with a cheap continuum and a closed-shell stand-in for the centre), with single points by B3LYP-D4 in C-PCM water in PySCF (13 atoms): 72 s on 8 vCPUs (Intel Xeon).", "a search by a learned potential (OrbMol-v2, with a cheap continuum and a closed-shell stand-in for the centre), with single points and forces by B3LYP-D4 in C-PCM water in PySCF, 2 runs (16 to 27 atoms): 119 to 864 s each on 8 vCPUs (AMD EPYC, Intel Xeon).", "relaxation of the likeliest forms by B3LYP-D4 in C-PCM water, in PySCF, 3 runs (3 to 14 atoms): 17 to 87 s each on 4 vCPUs (AMD EPYC).", "vibrations by B3LYP-D4 in C-PCM water, in PySCF, 4 runs (3 to 14 atoms): 5 to 352 s each on 4 vCPUs (AMD EPYC).", "def2-TZVPD single points in PySCF, in four functionals in SMD water, and in ωB97M-V also in C-PCM and a vacuum, 14 runs (3 to 21 atoms): 11 to 1,364 s each on 4 vCPUs (AMD EPYC, Intel Xeon).", "vibrations by B3LYP-D4 in C-PCM water, in PySCF, 3 runs (13 to 21 atoms): 199 to 580 s each on 16 vCPUs (AMD EPYC).", "a search for forms with more bound waters by a learned potential (OrbMol-v2, with a cheap continuum), with single points by B3LYP-D4 in C-PCM water in PySCF, 2 runs (16 to 24 atoms): 55 to 60 s each on 8 vCPUs (AMD EPYC, Intel Xeon).", "a search of outer waters by a learned potential (OrbMol-v2, with a cheap continuum), 8 runs (46 to 57 atoms): 449 to 1,308 s each on 32 vCPUs (AMD EPYC, Intel Xeon).", "relaxation with outer waters by B3LYP-D4 in C-PCM water, in PySCF, 13 runs (46 to 57 atoms): 469 to 1,126 s each on 16 vCPUs (AMD EPYC, Intel Xeon).", "a search of outer waters by a learned potential (OrbMol-v2, with a cheap continuum), with a closed-shell stand-in for the centre, 5 runs (46 to 57 atoms): 646 to 1,572 s each on 32 vCPUs (AMD EPYC, Intel Xeon).", "def2-TZVPD single points in PySCF, in three functionals in SMD water, 7 runs (46 to 50 atoms): 753 to 997 s each on 16 vCPUs (AMD EPYC, Intel Xeon).", "vibrations with outer waters by B3LYP-D4 in C-PCM water, in PySCF, 13 runs (49 to 57 atoms): 1,084 to 3,065 s each on 32 vCPUs (AMD EPYC, Intel Xeon).", "def2-TZVPD single points in PySCF, in four functionals in SMD water, and in ωB97M-V also in C-PCM and a vacuum (24 atoms): 723 s on 8 vCPUs (AMD EPYC).", "def2-TZVPD single points in PySCF, in three functionals in SMD water (57 atoms): 1,323 s on 32 vCPUs (AMD EPYC)."]}